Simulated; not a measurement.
{"formula": "SrCaSi3", "space_group": "Cmcm", "property": "orbital make-up of the electronic states", "method": {"name": "r²SCAN, with Löwdin's projections of the states", "program": "our DFT code", "known_error": "In our tests on 61 crystals, our DFT code and VASP agreed within 0.05 eV on a centre and 1 point on a share nine times in ten, but another choice of orbitals often changes a share by 10 to 60% of itself, and typically moves a centre by 0.1 eV, or by 0.3 for an early metal's d and 0.7 for a metal's p."}, "notes": ["Our DFT code projects the states on free atoms' orbitals, made orthogonal by Löwdin's method, and our own script averages over energy, so counts and shares are approximate.", "A shell's centre is the mean energy of the middle 80% of its filled states, over all its element's atoms, and its marks are the means around their 10% and 90% points. Its count includes its share of the bonds, so a formally empty shell has one too.", "Energies are from the Fermi level, and states are counted down to −17 eV. A shell may have gaps between its marks, so its centre is a mean and needn't be a level. Weight in a distant band can pull a mark far out, and the centre too.", "Densities of states are of both spins, and are converged to about 5%, except beside narrow peaks and in dips. Those at the Fermi level are averaged over about 0.1 eV, so beside a steep edge they take in its tail.", "The rest of the states lies in shells that aren't named, such as most elements' outer s, or in no orbital, as between the atoms. Most metals' empty p shells aren't projected on, so their neighbours' counts and shares take in part of that weight.", "The empty d shells of Sr and Ca are projected on for the shares, and not for the counts.", "The d shells of Sr and Ca are wide enough to take in part of the neighbours' states, so their weight at the Fermi level can be too high."], "values": {"filled_shells": {"Si 3p": {"electrons_per_atom": 3.4, "centre_eV": -3.47, "lower_mark_eV": -7.8, "upper_mark_eV": -1.0}}, "states_at_the_fermi_level_per_eV_per_atom": 0.38, "mean_states_per_eV_per_atom_in_ranges_from_the_fermi_level": {"−1.5 to 0 eV": 0.32, "−0.3 to 0 eV": 0.42, "0 to 0.3 eV": 0.37, "0 to 1.5 eV": 0.48}, "shares_at_the_fermi_level_percent": {"Si 3p": 36, "Sr 4d": 22, "Ca 3d": 20, "the rest": 21}, "states_at_the_fermi_level_per_eV_per_atom_of_its_element": {"Sr 4d": 0.42, "Ca 3d": 0.38, "Si 3p": 0.23}}, "structure": {"cell": {"a": 4.671, "b": 25.048, "c": 3.949}, "sites": [["Sr", "4c", 0, 0.0732, 0.25], ["Ca", "4c", 0, 0.7973, 0.25], ["Si", "4c", 0, 0.3789, 0.25], ["Si", "4c", 0, 0.4751, 0.25], ["Si", "4c", 0, 0.6755, 0.25]], "relaxed_in": "r²SCAN", "starting_structure": "a calculated one from the Alexandria database"}, "ground_state": {"method": "r²SCAN", "program": "our DFT code", "energy_above_hull_meV_per_atom": 25, "magnetic_order": "none"}, "notes_on_the_results": {"notes": ["Within 1.5 eV of the Fermi level the density of states, per eV and atom and averaged over about 0.1 eV, is highest (0.54) at +1.40 eV. Within 1.5 eV of the Fermi level it is lowest (0.22) at −1.30 eV."]}, "run_times": {"this_property": ["Our DFT code, r²SCAN single point with density of states, 2 runs (10 atoms, 576 k-points, 3,332-point k-mesh for the density of states): 36 to 39 s each on 16 vCPUs (AMD EPYC).", "Of these, the runs added for the analysis of the shells (methods run: r²SCAN) used 10 vCPU-minutes.", "Of these, the runs added for the analysis of the Fermi level (methods run: r²SCAN) used 9.6 vCPU-minutes.", "A calculation may also rest on runs that weren't added for it."]}}